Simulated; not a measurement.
{"series": "Core levels after adsorption of fluorinating gases on bare MgO(100)", "what_changes": "the gas", "about": "These values are gathered from the members' own records, and the series may have further members that aren't given here. A pair of members is compared in the methods that have both. The methods disagree on it if two put it in opposite orders, each by more than any stated margin, and it's otherwise too close to tell if one is within that margin. Signs are counted likewise. A percentage is null where the mean size is within the margin. Agreement between methods doesn't show that they're right.", "quantities": [{"quantity": "shift from the substrate's own line, of a surface atom that the species has changed, in eV", "methods_and_checks": ["Plane-wave PAW DFT in VASP 6.6.1, as the difference of total energies with and without a core hole, corrected on a surface for the hole's periodic images. Each functional takes the same structure, which r²SCAN+rVV10 in our DFT code relaxed, mostly from a learned potential's proposal. Each element's binding energies are tied to one measured line, so the functionals' agreement on their size shows little, and it's their changes between members that test them. The runs have a frozen core, and on our test molecules r²SCAN's 2p shifts of Al, Si, P and S were on average 6 to 7% larger than all-electron PySCF's, by up to 0.6 eV, and some metals' were off by as large a share or more. A small shift whose initial- and final-state parts nearly cancel can be off by a larger one. A member with unlike atoms of an element gives the sort that its note names. Unless the quantity names an element, that atom can be of another element from one member to the next, as the one that binds comes first. Outside metals each face has its own zero, its vacuum level, so a change of binding energy between faces includes that of their potentials, and spectra wouldn't show it as it stands. Members can differ in their site and coverage, and their own records have the known errors."], "members": [{"member": "ClF3", "note": "2p3/2 of surface Mg bonded to 5 O, and to F of the species; its sort is unchecked against measurements", "r²SCAN": 0.68, "HSE06": 0.74, "PBEsol": 0.68}, {"member": "XeF2", "note": "2p3/2 of surface Mg bonded to 5 O, and to F of the species; its sort is unchecked against measurements", "r²SCAN": 0.54, "HSE06": 0.61, "PBEsol": 0.55}], "agreement": {"margin": 0.1, "all methods": {"on_each_member's_sign": {"agree": 2, "disagree": 0}, "on_each_pair's_order": {"agree": 1, "disagree": 0}}, "HSE06 against r²SCAN": {"on_each_member's_sign": {"agree": 2, "disagree": 0}, "on_each_pair's_order": {"agree": 1, "disagree": 0}, "mean_difference": 0.065, "mean_absolute_difference_as_percent_of_the_mean_size": 10.7, "mean_absolute_difference_in_changes_between_members_as_percent_of_their_mean_size": 7.1}, "PBEsol against r²SCAN": {"on_each_member's_sign": {"agree": 2, "disagree": 0}, "on_each_pair's_order": {"agree": 1, "disagree": 0}, "mean_difference": 0.005, "mean_absolute_difference_as_percent_of_the_mean_size": 0.8, "mean_absolute_difference_in_changes_between_members_as_percent_of_their_mean_size": 7.1}}}]}